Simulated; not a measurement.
{"material": "amorphous Si oxynitride with 85% N", "nominal_atomic_percent": {"N": 49.64, "O": 8.76, "Si": 41.61}, "how_its_cells_were_made": "The learned potential PET-MAD-S 1.6 cooled 6 melts of about 100 atoms (starting temperature 3700 to 4200 K) at 81 to 92 K/ps, with its pressure corrected to DFT's, to 45% of their starting temperature, and then to 300 K in a few ps. VASP, in r²SCAN+rVV10 without spin, then relaxed each glass's atoms and volume at 0 K. Springs kept the hot anions from pairing. So fast a quench leaves more disorder than a real glass has, and the composition may really crystallise or unmix.", "cell": "Number 5 of 6. One cell's values scatter about the glass's.", "atoms_in_the_cell": {"N": 48, "O": 8, "Si": 40}, "structure": {"method": "A learned potential's quench, last relaxed in r²SCAN+rVV10 by our DFT code.", "cubic_cell_side_angstrom": 10.374, "positions_angstrom": {"N": [[9.01, 5.3, 5.09], [8.26, 4.11, 8.14], [5.29, 8.31, 4.2], [6.34, 5.85, 7.62], [5.66, 4.51, 1.42], [3.7, 5.31, 3.18], [6.73, 2.0, 1.31], [2.61, 9.02, 3.35], [10.34, 5.57, 10.13], [8.99, 9.3, 8.17], [0.75, 10.33, 1.5], [7.41, 5.85, 10.2], [6.17, 3.29, 9.21], [8.11, 3.67, 3.42], [2.74, 1.59, 6.98], [8.97, 8.0, 5.63], [4.74, 8.12, 9.17], [1.02, 10.37, 6.2], [1.43, 4.18, 3.3], [7.38, 8.49, 10.16], [5.68, 10.29, 0.3], [9.6, 10.22, 3.9], [2.37, 3.81, 5.59], [8.59, 3.48, 0.48], [2.09, 9.56, 8.88], [6.55, 5.84, 3.52], [5.22, 3.11, 3.77], [7.97, 1.28, 9.26], [4.9, 3.48, 6.68], [9.05, 6.78, 8.17], [6.41, 8.62, 6.84], [1.87, 1.55, 9.62], [4.02, 10.12, 5.38], [1.69, 6.6, 1.88], [2.55, 4.34, 0.53], [3.97, 7.73, 6.91], [10.11, 2.45, 5.12], [7.25, 3.24, 6.0], [8.35, 10.27, 1.39], [3.11, 0.12, 1.24], [5.58, 7.44, 1.42], [7.9, 8.11, 2.9], [9.72, 8.01, 0.46], [8.49, 0.42, 6.33], [2.15, 6.68, 8.94], [2.06, 1.3, 3.97], [2.98, 3.86, 8.56], [9.22, 5.77, 2.05]], "O": [[4.25, 2.29, 0.56], [10.35, 1.36, 8.11], [4.6, 5.73, 9.81], [2.02, 6.61, 4.68], [0.51, 5.9, 6.96], [4.93, 0.34, 2.89], [9.57, 2.0, 2.3], [0.12, 7.83, 3.38]], "Si": [[7.9, 2.99, 9.36], [8.29, 8.59, 1.28], [9.46, 6.46, 6.27], [8.19, 2.79, 2.0], [0.47, 6.16, 8.6], [5.69, 8.61, 0.09], [2.51, 5.06, 4.44], [8.94, 0.61, 8.03], [2.74, 2.89, 9.98], [8.24, 5.38, 3.46], [6.27, 7.46, 3.07], [6.39, 3.95, 7.53], [4.22, 9.54, 3.77], [3.1, 8.15, 8.46], [3.23, 3.22, 6.97], [1.88, 0.08, 0.07], [2.04, 0.12, 2.62], [5.75, 3.11, 5.27], [8.1, 9.11, 6.67], [5.49, 7.38, 7.75], [8.82, 8.14, 9.32], [7.76, 5.67, 8.54], [4.93, 8.75, 5.88], [7.25, 0.63, 0.33], [2.51, 0.58, 5.57], [9.69, 0.42, 2.27], [9.2, 8.55, 4.01], [9.96, 0.69, 5.41], [5.71, 3.13, 0.45], [0.13, 6.64, 1.19], [5.28, 4.63, 3.09], [2.35, 4.98, 2.08], [8.82, 5.11, 0.52], [3.06, 5.3, 9.52], [4.64, 0.74, 1.33], [8.71, 3.52, 5.07], [1.32, 2.88, 4.41], [1.74, 7.55, 3.36], [1.52, 0.74, 7.92], [5.81, 5.93, 0.53]]}}, "density": {"method": "The volume that VASP's r²SCAN+rVV10 gave after the learned potential's quench.", "known_error": "It was 4% from the measured density (root mean square) in 45 oxide glasses and dense films.", "g_per_cm3": 2.86}, "thermal_conductivity": {"method": "Calculated by the harmonic theory of Allen and Feldman, in r²SCAN+rVV10 without spin, by our plane-wave PAW DFT code. That relaxed the cell's atoms again at its volume, to 0.003 eV/Å, and found its force constants by perturbation theory, at 500 eV and Γ. They were interpolated to 4×4×4 wavevectors, with the long-ranged forces of the Born charges. A mode's diffusivity sums its couplings to the others by the heat flux, and we gave that sum's delta function a Gaussian's standard deviation of 1.9 meV, which is four spacings of the lower half of the modes. The modes have Bose–Einstein statistics, and the structure is frozen at every temperature. Anharmonicity, the long free paths of sound waves, any electrons' heat and a film's interfaces are left out.", "known_error": "It usually reads low, and it failed its check on films. For about 55 bulk oxide glasses at room temperature, it gave a median 0.8 of the measured value, and 0.65 to 1.1 for eight in ten. About a quarter of those were measured as diffusivities, which we multiplied by our own heat capacities. For 19 oxide and nitride films the median was 0.8 too, but that range was 0.5 to 1.6, and it predicted the changes between one laboratory's films no better than assuming none. In–Zn and In–Ga–Zn oxides read 0.45 to 0.75, and no oxide of Hf or Zr could be checked. Other temperatures are nearly unchecked, and the cold values can be much lower still, as Si₃N₄'s was at 100 K.", "cautions": ["Some of these results are doubtful; see the notes after them."], "at_300_k_w_per_m_k": 1.29, "along_x_y_and_z_at_300_k_w_per_m_k": [1.16, 1.28, 1.42], "by_temperature_w_per_m_k": {"100 K": 0.462, "150 K": 0.754, "200 K": 0.983, "250 K": 1.15, "300 K": 1.29, "400 K": 1.46, "500 K": 1.57, "600 K": 1.64}, "notes_on_the_results": {"cautions": ["In this cell, halving or doubling the Gaussian changes the value at 100 K by 16%."]}}, "dielectric_response": {"method": "Perturbation theory in r²SCAN+rVV10 by our DFT code, on a shifted 2×2×2 mesh, with the ions' part from the harmonic modes at Γ. One soft mode can dominate that part in a cell.", "known_error": "These weren't themselves checked against measurements. In 356 oxide cells both constants were a median 2% above those of a method in VASP, whose static constant erred by about 25% against measured oxides. That one was 1.6 to 1.8 times too high for five of nine films with much La or Zr, and only 0.4 to 0.6 of the four highest measured constants, those of Nb₂O₅, SrTa₂O₆, LaLuO₃ and a bismuth borate.", "electronic_dielectric_constant": 3.75, "static_dielectric_constant": 7.63, "mean_born_charges_e": {"N": -2.35, "O": -1.99, "Si": 3.22}}, "run_times": ["r²SCAN+rVV10 relaxation, perturbation theory with a field and Allen–Feldman sums in our DFT code (96 atoms): 285 s on 16 vCPUs (AMD EPYC)."]}